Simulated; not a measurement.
{"formula": "Pd2PtCu4", "space_group": "Immm", "property": "relaxed structure and formation energy", "method": {"name": "r²SCAN", "program": "dft", "known_error": "On alloys and other crystals with few anions or none in our tests, it missed measured formation enthalpies by 0.05 eV per atom and volumes by 1.5% on average. Its competing phases and elements may have used any of our builds. Put on one zero, their energies agreed within 0.13 meV per atom in nine of ten, but about one magnetic run in fifty ended in another state."}, "notes": ["A learned potential took the relaxation's first steps, and DFT finished it. No distortion of lower symmetry was looked for, except any that an order of spins or orbitals brings, so the crystal may be unstable against one.", "The values with spin–orbit coupling rest on a further run, with no atom moved. All the others leave it out.", "The hull is built from a list of measured and predicted phases of these elements, in the same method. Most of those were relaxed by a learned potential and then loosely by DFT, which in a few left the potential's cell as it was.", "In our tests the cohesive energies of 22 transition metals missed by 0.4 eV per atom on average, and a compound carries its elements' errors in proportion.", "The states at the Fermi level are averaged over about 0.1 eV.", "A label such as Cu1 counts that element's sites, in the structure's order.", "The formation energy is relative to fcc Pd (ferromagnetic in r²SCAN, unlike the real metal; the moments lower that metal by about 10 meV per Pd atom), fcc Pt and fcc Cu.", "Our list of phases has no other structure of this formula, so none was compared."], "values": {"formation_energy_eV_per_atom": -0.036, "energy_above_hull_meV_per_atom": 106, "cohesive_energy_eV_per_atom": 4.24, "band_gap_eV": 0.0, "states_at_fermi_level_per_eV_per_atom": 0.36, "unenhanced_sommerfeld_coefficient_mJ_per_K2_per_mol_of_atoms": 0.86, "density_g_per_cm3": 11.62, "volume_Å3_per_atom": 13.52, "magnetic_order": "none", "formation_energy_with_spin_orbit_eV_per_atom": -0.032, "band_gap_with_spin_orbit_eV": 0.0, "states_at_fermi_level_with_spin_orbit_per_eV_per_atom": 0.39, "dimensions_of_bonding": 3, "is_polar": false, "nearest_neighbours_Å": {"Pt–Cu": 2.56, "Pd–Cu": 2.59}, "neighbours": {"Pd": "6 Cu (2 at 2.59, 2 at 2.62 and 2 at 2.67 Å) and 6 Pd (2 at 2.67 and 4 at 2.74 Å) [anticuboctahedron]", "Pt": "8 Cu at 2.56 Å and 2 Pt at 2.67 Å", "Cu1": "2 Pt at 2.56 Å, 4 Pd (2 at 2.59 and 2 at 2.67 Å) and 6 Cu (2 at 2.67 and 4 at 2.72 Å) [anticuboctahedron]", "Cu2": "2 Pt at 2.56 Å, 2 Pd at 2.62 Å and 7 Cu (1 at 2.62, 2 at 2.67 and 4 at 2.72 Å)"}, "lowest_mixture_of_other_formulas": [{"formula": "PdCu", "space_group": "Pm-3m", "share_of_atoms": 0.571, "formation_energy_eV_per_atom": -0.124, "structure_is_from": "the Materials Project"}, {"formula": "PtCu3", "space_group": "Pm-3m", "share_of_atoms": 0.286, "formation_energy_eV_per_atom": -0.158, "structure_is_from": "the Materials Project"}, {"formula": "PtCu", "space_group": "R-3m", "share_of_atoms": 0.143, "formation_energy_eV_per_atom": -0.184, "structure_is_from": "the Materials Project"}], "energy_above_that_mixture_meV_per_atom": 106}, "structure": {"cell": {"a": 2.673, "b": 4.394, "c": 16.117}, "sites": [["Pd", "4i", 0, 0, 0.2792], ["Pt", "2a", 0, 0, 0], ["Cu", "4j", 0.5, 0, 0.1357], ["Cu", "4j", 0.5, 0, 0.4188]], "relaxed_in": "r²SCAN", "before_relaxation": {"source": "a calculated one from the Alexandria database", "space_group": "Immm", "cell": {"a": 2.699, "b": 4.45, "c": 16.332}, "sites": [["Pd", "4i", 0, 0, 0.2789], ["Pt", "2a", 0, 0, 0], ["Cu", "4j", 0.5, 0, 0.1357], ["Cu", "4j", 0.5, 0, 0.4189]]}}, "notes_on_the_results": {"notes": ["No lower state came from starting with parallel or opposed spins."]}, "run_times": {"relaxation_and_ground_state": ["The learned potential PET-MAD, first guess at the structure, which DFT may not use (7 atoms): 11 s on 4 vCPUs (AMD EPYC).", "r²SCAN single point, 10 runs (7 atoms): from 10 s (400 k-points, light settings) to 26 s (400 k-points, spin-polarised, light settings) on 4 vCPUs (Intel Xeon), summing to 2.8 min.", "r²SCAN single point, 4 runs (14 atoms, spin-polarised, light settings): from 13 s (192 k-points) to 31 s (240 k-points) on 16 vCPUs, summing to 82 s.", "r²SCAN relaxation (7 atoms, 405 k-points, 6 steps): 14 s on 16 vCPUs (Intel Xeon).", "r²SCAN single point with band energies (7 atoms, 512 k-points, bands at 398 k-points): 13 s on 16 vCPUs (Intel Xeon).", "r²SCAN single point with density of states (7 atoms, 288 k-points, 2,304-point k-mesh for the density of states): 13 s on 16 vCPUs (Intel Xeon).", "r²SCAN+SOC single point with density of states (7 atoms, 288 k-points, 2,304-point k-mesh for the density of states): 44 s on 16 vCPUs (Intel Xeon).", "Together these used 56 vCPU-minutes."]}}